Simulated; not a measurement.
{"material": "amorphous Fe₆₈B₁₄Ga₁₂Zr₆", "nominal_atomic_percent": {"B": 14.0, "Fe": 68.0, "Ga": 12.0, "Zr": 6.0}, "how_its_cells_were_made": "The learned potential PET-OMat-S 1.0 cooled 4 melts of about 100 atoms (starting temperature 2500 to 2700 K) at 69 to 76 K/ps, with its pressure corrected to DFT's, to 45% of their starting temperature, and then to 300 K in a few ps. VASP, in r²SCAN at one k-point, with collinear spin from a ferromagnetic start, then relaxed each glass's atoms and volume at 0 K. So fast a quench leaves more disorder than a real glass has, and the composition may really crystallise or unmix.", "cell": "Number 4 of 4. One cell's values scatter about the glass's.", "atoms_in_the_cell": {"B": 14, "Fe": 68, "Ga": 12, "Zr": 6}, "structure": {"method": "A learned potential's quench, relaxed in r²SCAN by VASP.", "cubic_cell_side_angstrom": 10.615, "positions_angstrom": {"B": [[7.74, 4.68, 3.61], [8.95, 3.04, 0.96], [0.76, 5.47, 4.73], [1.49, 5.79, 3.15], [0.98, 8.71, 4.57], [6.57, 2.62, 8.38], [8.4, 6.4, 8.07], [8.93, 4.75, 8.42], [1.15, 6.36, 10.35], [4.81, 5.23, 3.95], [2.75, 6.86, 6.65], [8.11, 8.55, 3.04], [0.5, 8.57, 7.83], [6.16, 5.95, 0.78]], "Fe": [[10.19, 4.41, 10.52], [8.35, 8.19, 9.48], [4.83, 7.58, 1.28], [2.24, 7.05, 4.61], [2.62, 0.61, 6.81], [3.84, 1.66, 5.11], [10.6, 7.1, 3.63], [7.92, 5.8, 9.95], [6.49, 5.4, 5.22], [4.93, 0.02, 3.97], [3.51, 6.06, 10.46], [6.23, 9.06, 2.52], [8.34, 10.54, 2.68], [5.92, 3.51, 3.52], [4.36, 2.47, 8.17], [4.27, 8.3, 3.75], [3.74, 3.35, 10.42], [7.98, 3.32, 5.19], [9.79, 8.63, 1.92], [8.55, 2.58, 7.36], [0.51, 7.39, 6.19], [9.07, 8.25, 7.21], [6.15, 1.1, 6.99], [8.03, 3.29, 9.68], [2.61, 10.01, 4.34], [2.03, 7.2, 8.55], [0.3, 10.27, 3.32], [4.34, 7.94, 7.66], [1.47, 5.26, 6.7], [1.88, 9.89, 8.73], [9.92, 6.52, 0.89], [9.4, 8.85, 4.68], [6.46, 9.79, 0.12], [0.35, 10.0, 6.12], [10.13, 1.48, 1.93], [2.37, 3.04, 6.83], [7.89, 1.31, 0.61], [4.46, 6.67, 5.46], [4.62, 9.89, 6.17], [0.11, 3.52, 5.57], [0.3, 8.37, 10.0], [6.61, 6.84, 7.3], [4.75, 4.71, 1.68], [3.38, 0.84, 0.03], [1.36, 1.53, 4.76], [2.17, 0.97, 2.51], [7.54, 7.59, 1.12], [7.0, 4.51, 7.53], [10.01, 1.9, 9.82], [9.54, 1.4, 4.55], [6.12, 6.36, 2.95], [1.9, 1.9, 9.03], [6.12, 0.84, 2.05], [9.16, 10.07, 0.18], [10.4, 6.32, 8.63], [1.85, 4.59, 9.27], [7.76, 0.62, 8.9], [10.07, 10.33, 8.57], [8.05, 2.52, 2.82], [8.42, 6.62, 3.28], [3.49, 6.25, 2.75], [5.84, 4.43, 9.81], [1.8, 5.14, 1.25], [5.74, 1.59, 9.91], [2.41, 8.83, 6.45], [7.8, 4.83, 1.5], [0.0, 3.73, 8.06], [6.3, 3.03, 1.06]], "Ga": [[5.3, 3.38, 5.95], [0.96, 0.03, 0.39], [6.61, 9.27, 7.89], [1.46, 2.78, 0.83], [8.5, 0.02, 6.45], [4.37, 10.59, 8.56], [6.91, 1.17, 4.54], [4.12, 2.31, 2.25], [5.85, 7.27, 9.63], [4.02, 9.93, 1.81], [0.26, 1.57, 7.08], [3.52, 8.65, 10.09]], "Zr": [[6.74, 8.38, 5.12], [9.14, 5.71, 5.84], [4.17, 5.23, 7.83], [1.83, 8.05, 1.83], [2.75, 4.03, 4.26], [10.22, 4.2, 2.92]]}}, "density": {"method": "The volume that VASP's r²SCAN gave after the learned potential's quench.", "known_error": "Against 31 measured amorphous metals it was 3% high on average, and its root-mean-square error in a change was 9%.", "g_per_cm3": 7.4}}